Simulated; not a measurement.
{"formula": "Cu2AuF6", "space_group": "C2/c", "property": "electric field gradients and quadrupole couplings", "method": {"name": "r²SCAN+U (U = 3 eV on Cu)", "program": "dft", "known_error": "These runs use the DFT code's usual PAW data, as the ground state did."}, "notes": ["The gradients are for atoms at rest. Vzz is the tensor's principal value of largest size. A coupling is the size of eQVzz/h, for the isotope's tabulated quadrupole moment Q (Stone, IAEA, INDC(NDS)-0833, 2021). A site's number counts its element's sites in the structure's order.", "Spin–orbit coupling is left out, which can move the gradients at and beside Au. In our tests it moved some heavy elements' by next to nothing, and Bi's in Bi₂Se₃ by over half.", "The gradients are those of the magnetic state, whose order, uneven filling of the orbitals or slight distortion can give a site a gradient or an asymmetry that the structure's symmetry forbids. Where it makes a site's atoms differ, the largest is given. An NQR line leaves out the hyperfine field of that order, which would split it.", "The remaining notes are on the crystal's structure and ground state.", "r²SCAN+U can choose the wrong magnetic order, or give one to a crystal that really has none.", "Where Cu is beyond divalent, the gap and the moments can be false: r²SCAN with a U gave both to LaCuO₃, whose films are paramagnetic metals (Wang et al., arXiv:2504.07369, 2025)."], "caution": "The crystal's structure or ground state is in some doubt; see the notes after the results.", "values": {"sites": {"Cu": {"Vzz_1e21_V_per_m2": -16.5, "asymmetry": 0.04, "isotope": "63Cu", "quadrupole_coupling_size_MHz": 88.0, "highest_NQR_line_MHz": 44.0}, "Au": {"Vzz_1e21_V_per_m2": -13.1, "asymmetry": 0.13, "Vzz_axis": "at 86° to its shortest bond (to F)", "isotope": "197Au", "quadrupole_coupling_size_MHz": 173, "highest_NQR_line_MHz": 86.5}, "F1": {"Vzz_1e21_V_per_m2": 7.12, "asymmetry": 0.52}, "F2": {"Vzz_1e21_V_per_m2": 15.6, "asymmetry": 0.49}, "F3": {"Vzz_1e21_V_per_m2": 15.7, "asymmetry": 0.36}}}, "structure": {"cell": {"a": 8.929, "b": 10.247, "c": 5.832, "beta": 105.73}, "sites": [["Cu", "8f", 0.1347, 0.0861, 0.1183], ["Au", "4e", 0, 0.3995, 0.25], ["F", "8f", 0.0897, 0.0904, 0.5069], ["F", "8f", 0.1566, 0.2655, 0.1725], ["F", "8f", 0.1571, 0.451, 0.7256]], "relaxed_in": "r²SCAN+U (U = 3 eV on Cu)", "starting_structure": "a calculated one from the Alexandria database"}, "ground_state": {"method": "r²SCAN+U", "program": "dft", "energy_above_hull_meV_per_atom": 125, "magnetic_order": "antiferromagnetic"}, "notes_on_the_results": {"notes": ["By Löwdin's projections in the DFT code, Au's d orbitals hold 9.21 electrons, and dxy + dx²−y² − (dxz + dyz)/2 − dz² is −0.59, with z along the axis of Vzz. These counts move charge from anions to cations, so they compare only between sites with like neighbours, and to about 0.03 electron. A positive imbalance makes Vzz more positive, but uneven p orbitals, which aren't counted, often outweigh it.", "The gradient at Au is less sure than the known error says. Those of linear gold(I) were 11 to 38% too small, and those of square-planar gold(III) up to 1.9 mm/s off, most of all where the measured one is near zero.", "The remaining notes are on the crystal's structure and ground state.", "The electrons with a U may settle in several states, and this is the lowest that a search found in this cell.", "The crystal has moments on Au, which has no U, and in our tests on such compounds the gap in r²SCAN+U was typically a third of HSE06's."]}, "run_times": {"this_property": ["r²SCAN+U single point with electric field gradients (18 atoms, 196 k-points, spin-polarised): 70 s on 16 vCPUs (Intel Xeon).", "r²SCAN+U single point (18 atoms, 196 k-points, spin-polarised): 82 s on 16 vCPUs (AMD EPYC).", "Together these used 41 vCPU-minutes."]}}